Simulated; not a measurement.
{"step": "NH* + O* → OH* + N*", "face": "CoSi₂(111)", "about": "Part of a network of reactions for the thermal atomic layer deposition of CoSi2 on itself. The slab was cut from the crystal at rev-vdW-DF2's lattice (a = 5.349 Å), and is 10.7 Å thick, with its lowest 50% of atoms held and Si outermost. In rev-vdW-DF2 it had the lowest surface energy of 18 endings of 9 low-index faces that aren't polar, each in its smallest cell, at chemical potentials midway between those of the film's equilibria with its two neighbouring solids. In rev-vdW-DF2's tests of this slab with Cl, CO and an adatom, a finer k-mesh than the energies' moved an energy of adsorption by up to 0.02 eV (1.6%), a wider cell (where the site was the same) by 0.01 eV (1.2%), and more held layers by 0.09 eV (7.5%), where the percentages are of those energies' mean size.", "method": "Plane-wave PAW DFT in our DFT code. rev-vdW-DF2 made the structures and vibrations, from starts that learned potentials proposed, and r²SCAN+rVV10, optB88-vdW and RPBE are single points on those structures. optB88-vdW is close kin to rev-vdW-DF2, so their agreement shows little, and RPBE has no dispersion, so it binds large fragments too weakly. A star marks what is adsorbed. Each fragment is alone in its cell on a clean face, where a film that grows is crowded and rough. Energies are electronic, with no zero-point energy unless they say so. The slab is Co36Si72, with its lowest 54 atoms held, in a cell of 1.12 nm² by 25 Å, with a dipole correction. Its k-mesh is 2×2 shifted for structures and 3×3 shifted for energies, which are extrapolated from a Gaussian smearing of 0.2 eV. Each energy had a search for lower electronic states. rev-vdW-DF2's also tested for a magnet, and the other methods have spin only where it found one. Wavenumbers are with the slab held still, so by the reduced mass the stretch of a bond to one of its atoms is too low, by up to about half where that atom is much the lighter. Reactants and products are each at their lowest found, and apart, from runs that aren't among those timed here. Atoms count as bonded within 1.22 times the sum of their covalent radii plus 0.1 Å, and hollows of different stacking aren't told apart.", "search": "The learned potential PET-MAD began 18 scans and 40 guesses with the bonds half made, and refined the lowest, which it also tried at 24 other places. Another learned potential climbed from 32 copies of the lowest tops. DFT tried 3 of the lowest paths, and a lower one may exist. Moves between sites and conformers are taken to be faster than the step. One calculator jumped between all these structures, which is the likely cause of any warning on its trajectory's energy.", "known_errors": ["Against 15 barriers of small molecules on Ru, Rh, Ir and NiAl, derived from measurements (three are those of functionals that match molecular beams, one of them RPBE), the mean absolute error was 0.41 eV (46% of the mean size) in rev-vdW-DF2, 0.50 (55%) in r²SCAN+rVV10, 0.35 (39%) in optB88-vdW and 0.16 (18%) in RPBE. On average rev-vdW-DF2 put the 7 from the gas 0.56 eV (77%) too low, the 5 splittings on the surface 0.29 eV (31%) too low and the 3 recombinations 0.28 eV (22%) too high. In rev-vdW-DF2, 29 differences between them of over 0.2 eV (0.87 on average) were 58% off, and 86% had the right sign. So rev-vdW-DF2 missed our pass mark (0.2 eV and 25%, with differences under 50% off and 85% right in sign). RPBE met it. Trends between faces are barely tested. No measured case had a halogen, a precursor or a large ligand, or was on Mo or a silicide.", "A random 162 steps were searched again on PET-MAD alone, about three times as hard and from another seed. In rev-vdW-DF2 its top was over 0.1 eV lower (about 14% of a typical barrier) in 24, and that much higher in 11. Only 10 of the lower ones were converged saddles that lead to the products, and those were at most 0.5 eV lower.", "As a test of the program alone, VASP made r²SCAN+rVV10 single points on the same structures for 1099 steps of smaller fragments without spin. Its barriers differed from our DFT code's by a mean 0.004 eV (0.6% of their mean size), and by at most 0.03."], "outcome": "The top is a saddle that was converged on DFT's forces, with a negative curvature along its mode. DFT relaxations from its two sides gave the structures before and after it. Those could stop at 0.05 eV/Å, so either may be a shelf and no true minimum.", "top_above_the_reactants_eV": {"rev-vdW-DF2": 0.59, "r²SCAN+rVV10": 0.72, "optB88-vdW": 0.58, "RPBE": 0.59, "range": "0.14 eV, 23% of their mean size (0.14 eV without RPBE)"}, "reaction_energy_eV": {"rev-vdW-DF2": 0.37, "r²SCAN+rVV10": 0.15, "optB88-vdW": 0.42, "RPBE": 0.54, "range": "0.39 eV, 105% of their mean size (0.27 eV without RPBE)", "signs": "agree"}, "rates": {"about": "By transition-state theory, at kT/h over the highest in free energy of the top and the two sides, with no tunnelling, diffusion or count of equivalent paths. Where two fragments meet, a constant is per site, and is to be multiplied by both coverages. The adsorbate's atoms vibrate harmonically on a rigid slab, with imaginary modes and those under 50 cm⁻¹ raised to that, which understates the entropy of what is loosely bound.", "°C": [200, 300, 400], "forward": {"rev-vdW-DF2_zero_point_change_to_the_top_eV": -0.13, "rev-vdW-DF2_prefactor_over_the_top_at_300_°C_per_s": "8.3e+12", "log10_rate_constant_per_s": {"rev-vdW-DF2": [8.0, 8.9, 9.5], "r²SCAN+rVV10": [6.6, 7.7, 8.5], "optB88-vdW": [8.1, 8.9, 9.6], "RPBE": [8.0, 8.9, 9.5], "range": [1.5, 1.2, 1.1], "range_without_RPBE": [1.5, 1.2, 1.1]}}, "backward": {"rev-vdW-DF2_zero_point_change_to_the_top_eV": -0.09, "rev-vdW-DF2_prefactor_over_the_top_at_300_°C_per_s": "7.9e+11", "log10_rate_constant_per_s": {"rev-vdW-DF2": [10.6, 10.8, 11.0], "r²SCAN+rVV10": [6.9, 7.7, 8.3], "optB88-vdW": [11.2, 11.3, 11.4], "RPBE": [12.4, 12.3, 12.2], "range": [5.5, 4.6, 3.9], "range_without_RPBE": [4.3, 3.6, 3.1]}}}, "in_rev-vdW-DF2": {"apart": {"NH*": "N to 1 Co and 2 Si", "O*": "O to 1 Co and 1 Si", "N*": "N to 2 Co and 2 Si", "OH*": "O to 1 Si"}, "along_the_path": {"before": {"eV_against_the_top_on_the_structures_mesh": -0.24, "parting_N1–H2_Å": 1.04, "forming_H2–O3_Å": 2.04, "bonded": "N to 1 Co and 2 Si; O to 1 Si"}, "top": {"eV_against_the_top_on_the_structures_mesh": 0.0, "parting_N1–H2_Å": 1.29, "forming_H2–O3_Å": 1.25, "bonded": "N to 1 Co and 2 Si; O to 1 Si"}, "after": {"eV_against_the_top_on_the_structures_mesh": -0.19, "parting_N1–H2_Å": 1.99, "forming_H2–O3_Å": 0.99, "bonded": "N to 1 Co and 2 Si; O to 1 Si"}}, "at_the_top": {"bonds_to_the_slab_Å": {"N1–Si(s)": [1.81, 1.81], "N1–Co(s)": [2.04], "O3–Si(s)": [1.61]}, "own_bonds_Å": {"N1–H2": 1.29, "H2–O3": 1.25}, "bader_charge_e": -2.67, "bader_charges_e": {"N1": -1.82, "H2": 0.54, "O3": -1.39}, "work_function_eV": {"clean": 5.15, "with_it": 5.49}, "d_band_centre_of_the_bonded_atoms_when_clean_eV": -1.26, "largest_move_of_a_slab_atom_Å": 0.43, "wavenumbers_cm-1": "1206i 149 266 450 535 660 769 1251 1414", "structure_Å": "N1 0.00 0.00 0.99; H2 1.02 -0.59 1.53; O3 2.09 -1.21 1.61; Co(s) 0.57 -0.33 -0.94; Si(s) 0.32 1.65 0.30; Si(s) -1.27 -1.10 0.30; Si(s) 2.46 -1.42 0.06"}}, "notes_on_the_results": {"doubts": ["N* moves an atom of the slab by 0.81 Å, so it doesn't simply lie on the face as that was cut."]}, "run_times": ["a search for a fragment's poses with the learned potential PET-MAD (110 atoms): 254 s on 16 vCPUs (AMD EPYC).", "a search for a step's saddles with the learned potential PET-MAD (111 atoms): 1,502 s on 16 vCPUs (AMD EPYC).", "rev-vdW-DF2 search for a saddle and its ends in our DFT code, with the learned potential PET-MAD choosing the steps, 2 runs (111 atoms): 676 to 687 s each on 16 vCPUs (AMD EPYC).", "rev-vdW-DF2 relaxation of a slab in our DFT code (108 atoms): 32 s on 16 vCPUs (AMD EPYC).", "rev-vdW-DF2 single point on a slab in our DFT code, with a search for lower electronic states, 3 runs (108 to 111 atoms): 21 to 380 s each on 16 vCPUs (AMD EPYC).", "r²SCAN+rVV10 single point on a slab in our DFT code, with a search for lower electronic states, 2 runs (108 to 111 atoms): 135 to 224 s each on 16 vCPUs (AMD EPYC).", "optB88-vdW single point on a slab in our DFT code, with a search for lower electronic states, 2 runs (108 to 111 atoms): 38 to 77 s each on 16 vCPUs (AMD EPYC).", "RPBE single point on a slab in our DFT code, with a search for lower electronic states, 2 runs (108 to 111 atoms): 31 to 54 s each on 16 vCPUs (AMD EPYC).", "searches for saddles and their ends with a learned potential, and not DFT (111 atoms): 33 s on one shared H100.", "rev-vdW-DF2 force constants of an adsorbate by finite differences in our DFT code (111 atoms): 300 s on 16 vCPUs (AMD EPYC)."]}